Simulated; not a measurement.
{"formula": "KDy(C2O4)(SO4)·H2O", "space_group": "P2_1/c", "property": "band gap", "method": {"name": "HSE06, without phonons or spin–orbit coupling", "program": "our DFT code", "known_error": "In our tests on crystals other than halides to which it gave 4 to 6 eV, HSE06 missed 14 measured band gaps by 0.4 eV on average, nearly always too narrow, and 28 edges of absorption by as much, either way."}, "notes": ["Real 4f levels can lie within the gap, and absorb light below it.", "The remaining notes are on the crystal's structure and ground state.", "Dy is calculated as trivalent, with its 4f electrons held in the core, so their moment and levels are left out. Its PAW file is pslibrary's, regenerated with an added f projector that was set by agreement with VASP."], "structure": {"cell": {"a": 6.498, "b": 8.448, "c": 14.425, "beta": 112.99}, "sites": [["K", "4e", 0.0374, 0.1515, 0.3026], ["Dy", "4e", 0.3304, 0.244, 0.5858], ["H", "4e", 0.0344, 0.0368, 0.9213], ["H", "4e", 0.2695, 0.0334, 0.9172], ["C", "4e", 0.3659, 0.5332, 0.733], ["C", "4e", 0.4113, 0.0376, 0.7791], ["S", "4e", 0.2636, 0.6656, 0.0274], ["O", "4e", 0.0531, 0.7427, 0.961], ["O", "4e", 0.1766, 0.0931, 0.945], ["O", "4e", 0.2168, 0.052, 0.1707], ["O", "4e", 0.2466, 0.0068, 0.5034], ["O", "4e", 0.2625, 0.1278, 0.723], ["O", "4e", 0.3024, 0.6891, 0.1336], ["O", "4e", 0.3482, 0.6088, 0.804], ["O", "4e", 0.3942, 0.554, 0.3449], ["O", "4e", 0.4502, 0.7365, 1.0073]], "relaxed_in": "r²SCAN+rVV10", "starting_structure": "a calculated one from the Materials Project"}, "values": {"band_gap_eV": 5.06, "gap_type": "direct", "valence_top_at": "Γ", "conduction_bottom_at": "Γ", "least_direct_gap_eV": 5.06}, "ground_state": {"method": "r²SCAN+rVV10", "program": "our DFT code", "energy_above_hull_meV_per_atom": 14, "band_gap_eV": 3.75, "magnetic_order_without_4f_moments": "none"}, "run_times": {"this_property": ["Our DFT code, HSE06 single point with band energies (64 atoms, 12 k-points, bands at 6 k-points): 7.7 min on 32 vCPUs (AMD EPYC)."]}}